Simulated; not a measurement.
{"formula": "C2H7NaO4S2", "space_group": "Pna2_1", "property": "relaxed structure and formation energy", "method": {"name": "r²SCAN+rVV10", "program": "dft", "known_error": "On molecular and organic crystals with hydrogen in our tests, none with a Hubbard U, it put 14 formation energies 0.1 eV per atom below their measured enthalpies, and made volumes 5% too small, on average. Its competing phases and elements may have used any of our builds. Put on one zero, their energies agreed within 0.13 meV per atom in nine of ten, but about one magnetic run in fifty ended in another state."}, "notes": ["The hull is built from a list of measured and predicted phases of these elements, in the same method. Most of those were relaxed by a learned potential and then loosely by DFT, which in a few left the potential's cell as it was.", "The formation energy leaves out zero-point energy, which matters with so much hydrogen.", "An organic compound can lie far above the hull and still keep, since its bonds change only over high barriers.", "The groups are judged by their atoms' distances, and leave out bonds to metals.", "A label such as H1 counts that element's sites, in the structure's order.", "The formation energy is relative to bcc Na, H₂ molecules, graphite, O₂ molecules and orthorhombic S₈.", "Our list of phases has no other structure of this formula, so none was compared.", "The gap in r²SCAN+rVV10 is typically 20 to 30% too narrow, by our tests."], "structure": {"cell": {"a": 23.352, "b": 4.898, "c": 6.035}, "sites": [["Na", "4a", 0.2353, 0.1773, 0], ["H", "4a", 0.0131, 0.9232, -0.007], ["H", "4a", 0.0791, 1.0012, 0.7186], ["H", "4a", 0.0845, 0.2277, 0.3367], ["H", "4a", 0.0804, 0.3285, 0.8399], ["H", "4a", 0.0948, 0.546, 0.4724], ["H", "4a", 0.1699, 0.7152, 0.8771], ["H", "4a", 0.1692, 0.7169, 0.1312], ["C", "4a", 0.0686, 0.2155, 0.6907], ["C", "4a", 0.0996, 0.3252, 0.4888], ["O", "4a", 0.164, 0.8344, 0.0035], ["O", "4a", 0.1825, 0.9664, 0.5026], ["O", "4a", 0.1958, 0.3957, 0.7019], ["O", "4a", 0.1983, 0.3933, 0.3015], ["S", "4a", 0.0088, 0.747, 0.1641], ["S", "4a", 0.1743, 0.261, 0.5]], "relaxed_in": "r²SCAN+rVV10", "before_relaxation": {"source": "a measured one from the Crystallography Open Database", "space_group": "Pna2_1", "cell": {"a": 23.43, "b": 5.032, "c": 6.125}, "sites": [["Na", "4a", 0.2356, 0.1691, 0], ["H", "4a", 0.0154, 0.8542, 0.0155], ["H", "4a", 0.0756, 0.9834, 0.6851], ["H", "4a", 0.0829, 0.2173, 0.3381], ["H", "4a", 0.0846, 0.2831, 0.8242], ["H", "4a", 0.092, 0.517, 0.4773], ["H", "4a", 0.1626, 0.7535, 0.8674], ["H", "4a", 0.1741, 0.6902, 0.0937], ["C", "4a", 0.068, 0.1949, 0.6766], ["C", "4a", 0.0994, 0.3054, 0.4859], ["O", "4a", 0.1641, 0.8263, 0.0059], ["O", "4a", 0.1824, 0.9598, 0.5052], ["O", "4a", 0.1947, 0.3755, 0.6991], ["O", "4a", 0.1981, 0.3736, 0.3062], ["S", "4a", 0.0083, 0.7465, 0.164], ["S", "4a", 0.1741, 0.2458, 0.501]]}}, "values": {"formation_energy_eV_per_atom": -0.823, "energy_above_hull_meV_per_atom": 94, "cohesive_energy_eV_per_atom": 3.98, "band_gap_eV": 4.81, "gap_is_direct": true, "least_direct_gap_eV": 4.81, "density_g_per_cm3": 1.75, "volume_Å3_per_atom": 10.79, "magnetic_order": "none", "covalent_groups_of_non_metals_per_formula_unit": {"C2H5O3S2": 1, "H2O": 1}, "dimensions_of_bonding": 2, "is_polar": true, "nearest_neighbours_Å": {"H–O": 0.97, "H–C": 1.09, "H–S": 1.35, "O–S": 1.46, "Na–O": 2.28}, "neighbours": {"Na": "6 O at 2.28 to 2.44 Å [NaO₆ octahedron, angles 60 to 105°]", "H1": "1 S at 1.35 Å, facing 1 S at 2.61 Å (S–H···S 164°)", "H2, H3, H4 and H5": "1 C at 1.09 Å", "H6": "1 O at 0.97 Å, facing 1 O at 1.98 Å (O–H···O 160°)", "H7": "1 O at 0.97 Å, facing 1 O at 2.01 Å (O–H···O 157°)", "C1 and C2": "2 H at 1.09 Å (108 to 109° apart), 1 C at 1.52 Å and 1 S at 1.77 to 1.82 Å (C–C–S 111 to 112°)", "O1": "2 H at 0.97 Å (104° apart) and 1 Na at 2.37 Å", "O2": "1 S at 1.46 Å and 1 Na at 2.38 Å", "O3 and O4": "1 S at 1.47 Å and 2 Na at 2.28 to 2.44 Å", "S1": "1 H at 1.35 Å and 1 C at 1.82 Å", "S2": "3 O (1 at 1.46 and 2 at 1.47 Å) and 1 C at 1.77 Å"}, "shortest_distances_of_other_pairs_Å": {"Na–Na": 3.95}, "lowest_mixture_of_other_formulas": [{"formula": "Na2S·9H2O", "space_group": "P4_322", "share_of_atoms": 0.703, "formation_energy_eV_per_atom": -1.112}, {"formula": "C", "share_of_atoms": 0.125}, {"formula": "S", "share_of_atoms": 0.094}, {"formula": "Na2SO4", "space_group": "Fddd", "share_of_atoms": 0.055, "formation_energy_eV_per_atom": -2.009, "structure_is_from": "the Materials Project"}, {"formula": "H2O", "space_group": "R-3", "share_of_atoms": 0.023, "formation_energy_eV_per_atom": -1.067, "structure_is_from": "the Materials Project"}], "energy_above_that_mixture_meV_per_atom": 94}, "measured": ["Measured at 223 K: a = 23.430 Å, b = 5.032 Å and c = 6.125 Å (Mayr et al., Acta Crystallographica E, 2008; COD 2219767). The relaxed volume is 4.4% smaller. In the measured cell, the relaxed fractional coordinates put every atom but H within 0.14 Å of its measured place, and every H within 0.38 Å. A measured place of H is often rough, above all where it was found with X-rays, which hardly see H and put it too near the atom that it is bonded to.", "Measured: volume 11.29 Å³/atom (223 K, diffraction)."], "notes_on_the_results": {"notes": ["DFT reaches this structure both by itself and after a learned potential has taken the relaxation's first steps. No distortion of lower symmetry was looked for, except any that an order of spins or orbitals brings, so the crystal may be unstable against one.", "Through its 6 O, Na shares an edge with 1 S, and corners with 4 Na (Na–O–Na 113 to 115°) and 3 S. Through its 3 O, S2 shares an edge with 1 Na, and corners with 3 Na. That count leaves out C.", "The strongest bonds, judged by their lengths, form layers, and the shortest contact between those is H–H at 2.29 Å. Between atoms other than H it is C–S at 3.55 Å.", "The relaxed crystal is itself among the listed phases, and the Materials Project or the COD lists a sample in its space group.", "No moments survive from a start with parallel spins.", "The band gap is direct, at Γ."]}, "run_times": {"relaxation_and_ground_state": ["The learned potential PET-MAD, first guess at the structure, which DFT may not use (64 atoms): 42 s on 4 vCPUs (AMD EPYC).", "r²SCAN+rVV10 single point, 2 runs (64 atoms, 18 k-points, spin-polarised): 22 s each on 16 vCPUs (AMD EPYC).", "r²SCAN+rVV10 relaxation, 4 runs (64 atoms): from 12 s (12 k-points, 3 steps) to 54 s (18 k-points, 12 steps) on 16 vCPUs (AMD EPYC), summing to 2.0 min.", "r²SCAN+rVV10 single point with band energies, 3 runs (64 atoms, 18 k-points): from 18 s (bands at 9 k-points) to 37 s (bands at 58 k-points) on 16 vCPUs (AMD EPYC), summing to 73 s.", "Together these used 66 vCPU-minutes."]}}